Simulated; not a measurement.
{"formula": "K2Hg3Si2S8", "space_group": "C2", "property": "spin–orbit splittings at the band edges", "method": {"name": "r²SCAN with spin–orbit coupling", "program": "dft", "known_error": "In our tests on 11 semiconductors with no atom heavier than tellurium, r²SCAN's split-off energies were typically 5% under the measured ones (in Carrier and Wei, arXiv:cond-mat/0403409), while its gaps are usually too narrow, and its spin splittings have had only one test against measurement (Sakano et al., arXiv:1205.3005)."}, "notes": ["The bands, and so the gap, were made self-consistent with spin–orbit coupling, with no atom moved.", "Coordinates of k are in the reciprocal axes of the conventional cell.", "The remaining notes are on the crystal's structure and ground state.", "The gap in r²SCAN+rVV10 is typically 20 to 30% too narrow, by our tests."], "structure": {"cell": {"a": 9.61, "b": 8.132, "c": 9.58, "beta": 93.98}, "sites": [["K", "4c", 0.2235, 0, 0.7355], ["Hg", "2a", 0, 0.321, 0], ["Hg", "2a", 0, 0.8077, 0], ["Hg", "2b", 0, 0.6363, 0.5], ["Si", "4c", 0.2345, 0.4961, 0.7674], ["S", "4c", 0.0457, 0.3551, 0.7538], ["S", "4c", 0.0817, 0.8475, 0.2431], ["S", "4c", 0.2391, 0.6363, 0.5765], ["S", "4c", 0.2507, 0.1384, 0.0506]], "relaxed_in": "r²SCAN+rVV10", "starting_structure": "a calculated one from the Open Quantum Materials Database"}, "values": {"r²SCAN_gap_without_the_coupling_eV": 1.85, "r²SCAN_gap_with_the_coupling_eV": 1.84, "valence_top_at": "near k = (0.96, 0, −0.02)", "conduction_bottom_at": "Γ", "valence_spin_splitting_meV": 9, "valence_spin_splitting_coefficient_α_eV_Å": 0.15, "conduction_spin_splitting_meV": 0, "conduction_spin_splitting_coefficient_α_eV_Å": 0.07}, "ground_state": {"method": "r²SCAN+rVV10", "program": "dft", "energy_above_hull_meV_per_atom": 0, "magnetic_order": "none"}, "notes_on_the_results": {"notes": ["Without the coupling, neither edge is a threefold level that lies clear of the other bands, so no split-off energy is given.", "Spins at the valence edge: the band's two branches lie 9.1 meV apart. The edge lies 0.031 Å⁻¹ from the zone-boundary point k = (1, 0, 0), where time reversal makes them meet, and under 1 meV higher than the band there. Near that point they part by 2αk, with a linear coefficient α of 0.15 eV Å roughly along [3 0 1] and next to nothing across it. The spins keep mostly to one axis, along [0 0 1]. Their component along it makes up 93% of their squared length, with each direction of k weighted by its splitting squared. Rashba's pattern makes up 26% of the spins' squared length, with the same weights.", "Spins at the conduction edge: the band's two branches lie within 1 meV of each other. Near Γ they part by 2αk, with a linear coefficient α of 0.07 eV Å along [1 0 −2], under 0.05 along [2 0 1], and next to nothing at right angles to both. The spins circle round the point at right angles to k, in Rashba's pattern. Their component along any one axis makes up at most 66% of their squared length, with each direction of k weighted by its splitting squared. Rashba's pattern makes up 90% of the spins' squared length, with the same weights."]}, "run_times": {"this_property": ["r²SCAN single point (15 atoms, 30 k-points): 14 s on 4 vCPUs (Intel Xeon).", "r²SCAN single point (15 atoms, 108 k-points): 7 s on 16 vCPUs (AMD EPYC).", "r²SCAN single point with band energies (15 atoms, 30 k-points, bands at 78 k-points): 16 s on 16 vCPUs (Intel Xeon).", "r²SCAN single point with band energies (15 atoms, 30 k-points, bands at 20 k-points): 24 s on 4 vCPUs (Intel Xeon).", "r²SCAN+SOC single point with band energies (15 atoms, 30 k-points, with a search for the band edges over many further k-points): 1.8 min on 16 vCPUs (Intel Xeon).", "Together these used 37 vCPU-minutes."]}}